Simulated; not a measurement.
{"formula": "C3H9Cl3GaOP", "space_group": "Cc", "property": "effective masses", "method": {"name": "r²SCAN+rVV10 without spin–orbit coupling or phonons, as the bare bands' conductivity masses, averaged over each edge's carriers at 300 K", "program": "The DFT code and BoltzTraP2 26.3.1"}, "notes": ["A carrier's mass is the harmonic mean over directions.", "The distance to the next band is the least at one k-point, among the states within 0.1 eV of the edge.", "A density-of-states mass gives the effective density of states at 300 K, and can lie under the conductivity mass where a band isn't parabolic.", "Coordinates of k are in the reciprocal axes of the conventional cell.", "The remaining notes are on the crystal's structure and ground state.", "In a crystal of molecules, the gap in r²SCAN+rVV10 was typically 35 to 45% narrower than by G₀W₀ in our tests."], "caution": "Some of these results are doubtful; see the notes after them.", "structure": {"cell": {"a": 8.114, "b": 10.113, "c": 12.179, "beta": 106.47}, "sites": [["Ga", "4a", -0.0001, 0.2471, -0.0028], ["H", "4a", 0.0373, 0.1021, 0.3008], ["H", "4a", 0.0257, 0.3113, 0.6978], ["H", "4a", 0.0279, 0.1921, 0.5908], ["H", "4a", 0.0687, 0.3623, 0.5691], ["H", "4a", 0.2836, 0.1706, 0.8726], ["H", "4a", 0.2808, 0.0441, 0.7698], ["H", "4a", 0.3348, 0.4423, 0.8192], ["H", "4a", 0.383, 0.4851, 0.6905], ["H", "4a", 0.4779, 0.1207, 0.844], ["C", "4a", 0.087, 0.2829, 0.6321], ["C", "4a", 0.3405, 0.1368, 0.8064], ["C", "4a", 0.401, 0.4104, 0.7574], ["P", "4a", 0.3112, 0.2576, 0.6962], ["O", "4a", 0.3982, 0.2042, 0.6082], ["Cl", "4a", 0.1388, 0.0629, 0.043], ["Cl", "4a", 0.1758, 0.4062, 0.9868], ["Cl", "4a", 0.3019, 0.2686, 0.3348]], "relaxed_in": "r²SCAN+rVV10", "starting_structure": "a measured one from the Crystallography Open Database"}, "values": {"electron_mass_mₑ": 0.78, "electron_masses_by_direction_mₑ": {"at 14° from a": 0.73, "at 14° from the normal to the ab plane": 0.8, "along b": 0.81}, "electron_density_of_states_mass_mₑ": 0.74, "effective_density_of_conduction_states_at_300_K_per_cm3": 1.6e+19, "conduction_bottom_at": "Γ", "distance_to_the_next_conduction_band_eV": 0.42, "hole_mass_mₑ": 11, "hole_masses_by_direction_mₑ": {"at 13° from [101]": 7.0, "along b": 11, "at 11° from [10−1]": 23}, "hole_density_of_states_mass_mₑ": 8.3, "effective_density_of_valence_states_at_300_K_per_cm3": 6e+20, "valence_top_at": "zone-boundary point k = (0, 1, 0)", "distance_to_the_next_valence_band_eV": 0.0}, "ground_state": {"method": "r²SCAN+rVV10", "program": "dft", "energy_above_hull_meV_per_atom": 0, "magnetic_order": "none"}, "notes_on_the_results": {"on_the_method": {"known_error": "We have no test on crystals of molecules or on bands as narrow as its holes', whose masses depend strongly on the functional, and whose real carriers often hop as small polarons."}}, "run_times": {"this_property": ["r²SCAN+rVV10 single point with band energies, 5 runs (36 atoms, 24 k-points): from 13 s (bands at 39 k-points) to 54 s (bands at 320 k-points) on 16 vCPUs (AMD EPYC), summing to 3.1 min.", "BoltzTraP2, band interpolation and Boltzmann transport (36 atoms, 12 bands, 384 irreducible k-points): 7 s on 4 vCPUs (AMD EPYC).", "Together these used 50 vCPU-minutes."]}}